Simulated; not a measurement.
{"what": "The passage of one Re atom through monolayer 1H-WSe₂ with a vacancy of one W and three of its Se neighbours (cut from the upper face).", "series": ["Metals through monolayer 1H-WSe₂ with a vacancy of one W and three of its Se neighbours (cut from the upper face) (the metal changes)", "Re through openings in monolayer 1H-WSe₂ (the opening changes)"], "method": "Plane-wave PAW DFT in our DFT code, with a smooth cutoff about 450 eV, Gaussian smearing of 0.01 eV, a dipole correction and a search for lower electronic states at each minimum and top. Structures, and every value that names no other method, are from r²SCAN+rVV10 on Γ alone, at its own lattice constant. The values of HSE06+rVV10, rev-vdW-DF2, RPBE are single points at those structures, and not their own minima or saddles. HSE06's rVV10 has our DFT code's own fitted damping. RPBE has no dispersion. Each value under energies includes the change that r²SCAN+rVV10 gave on a Γ-centred 3×3 k-mesh. The periodic cell is neutral, with one guest, and the sheet free-standing, with no substrate, metal film or field. Energies are static, with no zero-point or thermal terms, and with collinear spin and no spin–orbit coupling.", "search": "The learned potential PET-MAD-S 1.6 proposed the structures: it dropped the atom on up to ten spots of each face (or of one, where they're alike) and put it at 16 random places in the sheet, all within 2.5 Å of the defect's middle, and relaxed 13 ways through, of which 1 had its minima relaxed in DFT. The minima and tops given here were then relaxed in r²SCAN+rVV10, with every atom free and the cell fixed, the tops by a climbing elastic band. The atom was also dropped into the widest channel, and straight over the potential's best landing, in r²SCAN+rVV10 itself. The path is the lowest over all those hops, which may be joined through copies by symmetry. Hops that looked far lower than the highest weren't climbed. No path was tried on which the atom stays behind in place of one of the sheet's, so a lower route may exist.", "lab_check": "The barriers are unchecked, as we found no measured one for a metal's passage through a known opening. Against related measurements, mostly on supported sheets or bulk crystals, r²SCAN+rVV10 missed two of our marks. Taking a top under the free atom's energy plus 0.3 eV as passable, it gave 4 of 5 reported outcomes (3 of them inferred with DFT's help), but not the only one that was blocked, Au at bilayer silica. For K on graphene it gave a binding 46% (0.46 eV) stronger, and a height just over 7% lower, than those on graphite, against marks of 25% and 7%. It met our marks on 6 bond lengths in graphene's holes (1.2% off on average; 4 are EXAFS fits of N-doped carbon powders) and on adatoms' sites and magnetism (5 of 6 right, but not Co's site).", "known_errors": "The search can miss a lower path or minimum. A second one, with other random starts and twice the effort, moved 5 of 58 random cases' barriers by over 0.1 eV: one down by 0.4 eV (53%), and four up by 8 to 14%. Another learned potential led DFT to a barrier over 0.1 eV lower in 2 of 27 (by 4 to 5%), and to such a deeper minimum in 1 of 28 (by 7% of its binding). Cells about twice as large moved 10 barriers by 0.05 eV on average (1.5% of their mean, but 45% of the smallest), and their binding energies by up to 7%, though the cases that depend most on the k-mesh weren't among them. In 4 cases VASP, on the same structures, differed by up to 0.02 eV in the barrier (at most 8%) and up to 0.13 eV in the binding energy (29% of that one).", "definitions": "A minimum counts if the guest has pulled none of the sheet's atoms from its place and lies within 3.3 Å of the defect's axis, or else only where no other was found. A landing is the lowest such one that an atom dropped from that side relaxed into, which can lie within the sheet, or at which the proposed paths stopped at over 2.2 Å from the middle on that side, if the way from there has the same top. A barrier is the path's top over that landing, so it leaves out the energy to get away again afterwards. The binding energy is the free atom's and the empty sheet's, less that of the deepest minimum that counts, which needn't lie on the path. A height is over the sheet's middle plane, as that lies about the atom. The solid metal is hcp Re.", "empty_sheet": {"cell": "W26Se51", "unstrained_lattice_constant_A": 3.299, "faces_are_alike": false, "widest_straight_channel_radius_to_the_nuclei_A": 1.76, "cell_moment_muB": {"r²SCAN+rVV10": 0.0, "HSE06+rVV10": 0.0, "rev-vdW-DF2": 0.0, "RPBE": 0.0}, "highest_filled_and_lowest_empty_level_from_the_upper_vacuum_eV": {"r²SCAN+rVV10": [-5.17, -4.31], "HSE06+rVV10": [-5.39, -4.2]}, "about": "This is the lowest form that was found from starts near the plain cut. One whose atoms have hopped to other sites could be lower.", "largest_move_as_the_opening_relaxed_A": 2.64, "rebuilt": "Its lowest form that was found, which is used here, has moved one Se from a height of -1.7 to 0.9 Å."}, "free_atom_moment_muB": {"r²SCAN+rVV10": 5.0, "HSE06+rVV10": 5.0, "rev-vdW-DF2": 5.0, "RPBE": 5.0}, "outcome": "From above the atom relaxes as far as it does from below, so no barrier was found on the way in. What holds it back is the depth of its minimum. From below, another drop stopped further out, at a height of -1.2 Å and 3.6 eV higher in r²SCAN+rVV10, and the hop in from there wasn't climbed.", "energies": {"barrier_from_above_eV": {"r²SCAN+rVV10": 0.0}, "barrier_from_below_eV": {"r²SCAN+rVV10": 0.0}, "binding_energy_eV": {"r²SCAN+rVV10": 7.9, "HSE06+rVV10": 7.71, "rev-vdW-DF2": 8.1, "RPBE": 7.26}, "deepest_minimum_over_the_solid_metal_eV": {"r²SCAN+rVV10": 0.06}}, "agreement": {"binding_energy": "The 4 functionals span 0.84 eV (11% of r²SCAN+rVV10's value), and agree on the sign."}, "landing_from_above": {"height_A": -0.14, "nearest_neighbours_A": {"Se": [2.44, 2.44, 2.46], "W": [2.95, 2.96, 3.15, 3.15, 3.25, 3.25]}, "guest_hirshfeld_moment_muB": 0.79, "guest_bader_charge_e": 0.26, "largest_move_of_a_sheet_atom_A": 0.76, "cell_moment_muB": {"r²SCAN+rVV10": 1.0, "HSE06+rVV10": 1.0, "rev-vdW-DF2": 1.0, "RPBE": 1.0}, "highest_filled_and_lowest_empty_level_from_the_upper_vacuum_eV": {"r²SCAN+rVV10": [-5.23, -4.68], "HSE06+rVV10": [-5.51, -4.62]}}, "structures": {"about": "Cartesian positions in Å, from r²SCAN+rVV10, of the guest and of 24 of the sheet's atoms about its way.", "cell": [[14.846, 8.572, 0.0], [-14.846, 8.572, 0.0], [0.0, 0.0, 17.0]], "empty": ["W 3.30 0.01 -0.01", "Se -3.05 1.76 1.53", "Se -3.29 1.90 -1.81", "Se 1.18 -0.68 0.91", "W -1.62 2.91 -0.21", "Se 0.07 1.68 -1.38", "Se -1.61 4.69 1.58", "Se -1.66 4.81 -1.79", "W 1.68 2.93 -0.11", "Se 3.20 1.92 1.63", "Se 3.30 1.84 -1.72", "Se 1.62 4.75 1.62", "Se 1.69 4.78 -1.76", "W -1.69 -2.92 -0.11", "Se -0.06 -3.73 1.63", "Se 0.05 -3.77 -1.72", "W 1.64 -2.86 -0.01", "Se 3.24 -3.79 1.67", "Se -3.30 -3.78 1.62", "Se -3.30 -3.86 -1.76", "Se -4.87 -0.95 1.58", "Se -5.00 -0.96 -1.79", "W -3.34 -0.05 -0.21", "Se -1.42 -0.90 -1.38"], "landing_from_above": ["Re -0.15 0.08 -0.15", "W 3.10 -0.06 0.02", "Se -3.02 1.75 1.55", "Se -3.25 1.88 -1.78", "Se 1.30 -0.75 1.66", "W -1.49 2.72 -0.18", "Se 0.07 1.77 -1.91", "Se -1.58 4.61 1.55", "Se -1.65 4.71 -1.75", "W 1.52 2.76 -0.12", "Se 3.16 1.89 1.60", "Se 3.24 1.80 -1.69", "Se 1.59 4.65 1.57", "Se 1.66 4.70 -1.74", "W -1.63 -2.70 -0.12", "Se -0.05 -3.68 1.60", "Se 0.06 -3.71 -1.69", "W 1.60 -2.65 0.02", "Se 3.19 -3.73 1.67", "Se -3.23 -3.71 1.57", "Se -3.24 -3.79 -1.74", "Se -4.78 -0.94 1.55", "Se -4.90 -0.93 -1.75", "W -3.10 -0.06 -0.18", "Se -1.50 -0.95 -1.91"]}, "run_times": ["relaxation with r²SCAN+rVV10 in our DFT code (3 atoms): 8 s on 8 vCPUs (AMD EPYC).", "starting structures, relaxed by the learned potential PET-MAD-S 1.6 (77 atoms): 71 s on 4 vCPUs (AMD EPYC).", "r²SCAN+rVV10 relaxations in our DFT code, with searches for lower electronic states, 38 runs (77 to 78 atoms): 154 to 3,734 s each on 16 vCPUs (AMD EPYC, AMD EPYC 9755, Intel Xeon).", "a search for resting places and paths, by the learned potential PET-MAD-S 1.6 (78 atoms): 1,242 s on 8 vCPUs (AMD EPYC).", "single points in our DFT code, with searches for lower electronic states, by r²SCAN+rVV10, rev-vdW-DF2, RPBE, 4 runs (1 to 78 atoms): 41 to 830 s each on 16 vCPUs (AMD EPYC, AMD EPYC 9755).", "HSE06+rVV10 single point in our DFT code, started from r²SCAN+rVV10's, with searches for lower electronic states, 2 runs (78 atoms): 34 s each on one H100.", "HSE06+rVV10 single point in our DFT code, started from r²SCAN+rVV10's, with searches for lower electronic states, 2 runs (1 to 77 atoms): 19 to 62 s each on one H200.", "r²SCAN+rVV10 relaxation of the solid metal in our DFT code (2 atoms): 11 s on 8 vCPUs (AMD EPYC)."]}